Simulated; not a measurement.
{"formula": "Gd2Sn2O7", "space_group": "Fd-3m", "property": "a calculation that gave no result", "of": {"calculation": "a search for hops in a learned potential", "settings": {"ion": "Gd", "by": "interstitial"}}, "method": {"name": "a search for hops in a learned potential, for the crystal as relaxed in r²SCAN", "program": "UPET 0.3.1, and the DFT code"}, "notes": ["The remaining notes are on the crystal's structure and ground state.", "The gap in r²SCAN is typically 20 to 30% too narrow, by our tests.", "r²SCAN can choose the wrong magnetic order, or give one to a crystal that really has none."], "structure": {"origin_choice": 2, "cell": {"a": 10.478}, "sites": [["Gd", "16c", 0, 0, 0], ["Sn", "16d", 0.5, 0.5, 0.5], ["O", "8a", 0.125, 0.125, 0.125], ["O", "48f", 0.4144, 0.125, 0.125]], "relaxed_in": "r²SCAN", "starting_structure": "a calculated one from the Materials Project"}, "ground_state": {"method": "r²SCAN", "program": "dft", "energy_above_hull_meV_per_atom": 0, "magnetic_order": "antiferromagnetic"}, "notes_on_the_results": {"notes": ["No barrier is given for interstitial Gd, since the search in the learned potential failed to reach the saddle of a hop that may decide the barrier. So DFT had no sound path to calculate. The search ran in the learned potential PET-OMat, in a supercell of 88 atoms that repeats every 10.5 Å, with the crystal's lattice held. The interstitial and its saddles were then relaxed again in a cell of 176 atoms (14.8 Å), whose energies are given. The potential has no notion of charge. The interstitial can rest in several forms. Form A is at (0.01, 0.01, 0.24), with 7 O at 2.25 to 2.38 Å and 3 Sn at 2.92 Å. Form B, which is 1.80 eV higher, is at (0.07, 0.07, 0.57), with 7 O at 2.22 to 2.57 Å and 4 Sn at 2.79 to 2.98 Å (1 atom of Sn has moved 1.6 Å). Energies are counted from the interstitial's lowest form. The interstitial's lowest hops are one from form A to form B, of 2.21 Å, with its saddle at 1.95 eV in the smaller cell; one from form A to form B, of 3.49 Å, at 2.56 eV in the smaller cell. A saddle that is given only for the smaller cell couldn't be followed into the larger. Of 5 candidate hops, 2 were followed to a saddle. As the potential relaxes them, without DFT, the hops that it followed to a saddle cross the crystal in all three directions at 2.56 eV, which is at best an upper limit. That figure doesn't count as a value. Halfway along, and roughly relaxed by the potential in the smaller cell, one hop whose saddle wasn't reached lies at 2.63 eV. The search broke down there, so that is no result. Every barrier, place, length and energy here, but the perfect crystal's, comes from structures that the learned potential relaxed and DFT didn't. Fixed settings of the search for hops, unless a run says otherwise: BFGS relaxes the defect's forms to 0.015 eV/Å or for 150 steps, whichever comes first. A band starts with 5 to 9 images between its ends, and has springs of 1 eV/Å² and the improved tangent. FIRE moves it to 0.3 eV/Å or for 25 steps, and then, with its top image climbing and looser limits for the others, to 0.04 eV/Å or for 80 steps. A band that passes a resting place is split there. A top image that hasn't settled is then moved on its own, by BFGS. A hop is given up if its ends relax to other places, if over 0.12 eV/Å is left on its top image, or if an atom jumps over 2.2 Å between images. In a larger cell BFGS relaxes each form and saddle to 0.01 eV/Å or for 110 steps, with a saddle kept from moving along its band. Any band still running 120 minutes into the search is stopped, and so is any relaxation at 180 minutes. Within one search, any second potential only recalculates the energies, with no atom moved, and its figures aren't given here."]}, "run_times": {"this_calculation": ["The learned potential PET-OMat, relaxations and nudged elastic bands for an interstitial's hops (89 atoms, at least 2 paths, minima and saddles relaxed again with 177 atoms): 22 min on 16 vCPUs (Intel Xeon)."]}}